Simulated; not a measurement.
{"formula": "BiO(IO3)", "space_group": "Pca2_1", "property": "point defect", "of": {"defect": "interstitial H"}, "method": {"name": "HSE06 supercell at one k-point, with the atoms held where r²SCAN+rVV10 left them after a search in PBEsol, and corrected for its size", "program": "VASP 6.6.1, with our DFT code for the band gap and the permittivities, and pydefect 0.10.1 for the correction"}, "notes": ["Charges from +1 to −1 were calculated, in a supercell of 96 atoms whose images lie 11.4 Å apart. There, at one mean-value k-point, away from Γ, VASP relaxed eleven defect structures with PBEsol, and then, with r²SCAN+rVV10, the best at each charge that the defect held. A relaxation stops, often at its first step in the second functional, once it is predicted to gain under 4 meV more in the first or 8 meV in the second, and that gain is counted. One that runs out of steps may have up to 50 meV left. The size correction (after Kumagai and Oba) uses a static permittivity of 17 to 41 by axis.", "Only its likeliest places were calculated, so a lower one may have been missed. Only the nearest neighbours are listed, so longer bonds may be left out.", "In such a compound of Bi, HSE06's gap may be too wide as well as too narrow, and the levels' depths err with it.", "The remaining notes are on the crystal's structure and ground state.", "Without spin–orbit coupling, a wide gap in r²SCAN+rVV10 of an oxide of Bi is typically within about 10% of the measured edge of absorption.", "With spin–orbit coupling a gap in r²SCAN+rVV10 is usually too narrow, so it needn't be nearer the real one than the gap without."], "values": {"host_band_gap_eV": 3.54, "stable_charges": [1, -1], "transition_levels": [{"charges": "+1/-1", "above_valence_band_eV": 2.45, "below_conduction_band_eV": 1.09}]}, "structure": {"cell": {"a": 5.621, "b": 11.016, "c": 5.702}, "sites": [["Bi", "4a", 0.016, 0.1102, 0], ["I", "4a", 0.0021, 0.368, 0.4776], ["O", "4a", 0.1177, 0.2189, 0.3859], ["O", "4a", 0.1531, 0.7017, 0.227], ["O", "4a", 0.2398, 0.001, 0.7359], ["O", "4a", 0.2418, 0.4315, 0.1342]], "relaxed_in": "r²SCAN+rVV10", "starting_structure": "a measured one from the Crystallography Open Database"}, "ground_state": {"method": "r²SCAN+rVV10", "program": "our DFT code", "energy_above_hull_meV_per_atom": 0, "magnetic_order": "none"}, "notes_on_the_results": {"notes": ["VASP then ran HSE06 on five of the defect's structures and on the perfect cell, with the atoms held. Those are the states that were stable in r²SCAN or might become so, and the hybrid hasn't tested any other charge. The valence-band top is the perfect cell's highest level, moved by r²SCAN's step from its k-point to the true top, and the gap of 3.5 eV is HSE06's by our DFT code. These values leave out spin–orbit coupling, which narrows the ground state's gap by 0.23 eV.", "As the Fermi level rises through the gap, the defect's charge goes from +1 to −1. (+1/−1) lies 2.45 eV above the valence-band top and 1.09 eV below the conduction-band bottom. It takes more than one electron at once (negative U), and there the charge 0 lies 0.44 eV higher.", "Counting from the valence-band top, the study from r²SCAN+rVV10's energies, in the same gap, has (+1/−1) at 2.39 eV.", "At a charge of +1, it has 1 O at 0.98 Å. At a charge of −1, it has 1 O at 0.99 Å, and one O atom has moved 1.3 Å towards it.", "In r²SCAN+rVV10 the lowest state at a charge of −1 came from the proton's own structure, and lies 1.59 eV below the best from the other starting structures. From +1 to that state the H stays bonded to O, and one I–O bond lengthens from 2.04 to 3.10 Å."], "on_the_method": {"known_error": "This sort of defect wasn't checked systematically, but donors' levels deeper than 0.1 eV were 0.3 eV from measured ones on average, and anion vacancies' 0.5 eV."}}, "run_times": {"this_property": ["Our DFT code, r²SCAN single point (24 atoms, 24 k-points): 15 s on 4 vCPUs (AMD EPYC).", "Our DFT code, r²SCAN single point (24 atoms, 120 k-points): 10 s on 16 vCPUs (AMD EPYC).", "Our DFT code, r²SCAN single point with band energies, 3 runs (24 atoms, 24 k-points): from 13 s (bands at 48 k-points) to 21 s (bands at 61 k-points) on 16 vCPUs, summing to 54 s.", "Our DFT code, HSE06 single point with band energies (24 atoms, 24 k-points, bands at 4 k-points): 2.8 min on 16 vCPUs (AMD EPYC).", "Our DFT code, r²SCAN single point with band energies (24 atoms, 75 k-points, bands at 4 k-points): 31 s on 4 vCPUs (AMD EPYC).", "Our DFT code, r²SCAN DFPT Γ-point phonons, permittivity and Born charges with their ground state (24 atoms, 24 k-points, further k-points of its own for the field's response): 1.8 min on 16 vCPUs (AMD EPYC).", "Our DFT code, r²SCAN DFPT Γ-point phonons with their ground state (24 atoms, 100 k-points): 3.3 min on 16 vCPUs (AMD EPYC).", "pydefect, finite-size charge corrections, 21 runs: 2 to 4 s each on 4 vCPUs, summing to 50 s.", "Its runs, timed or not, include those on the perfect crystal, and the semilocal search for the defect's structures."]}}